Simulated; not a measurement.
{"formula": "HfTi3Rh6", "space_group": "P2_1/m", "property": "orbital make-up of the electronic states", "method": {"name": "r²SCAN, with Löwdin's projections of the states", "program": "our DFT code", "known_error": "In our tests on 61 crystals, our DFT code and VASP agreed within 0.05 eV on a centre and 1 point on a share nine times in ten, but another choice of orbitals often changes a share by 10 to 60% of itself, and typically moves a centre by 0.1 eV, or by 0.3 for an early metal's d and 0.7 for a metal's p."}, "notes": ["Our DFT code projects the states on free atoms' orbitals, made orthogonal by Löwdin's method, and our own script averages over energy, so counts and shares are approximate.", "A shell's centre is the mean energy of the middle 80% of its filled states, over all its element's atoms, and its marks are the means around their 10% and 90% points. Its count includes its share of the bonds, so a formally empty shell has one too.", "Energies are from the Fermi level, and states are counted down to −12 eV, or −17 for Hf 5d and Ti 3d. A shell may have gaps between its marks, so its centre is a mean and needn't be a level. Weight in a distant band can pull a mark far out, and the centre too.", "Densities of states are of both spins, and are converged to about 5%, except beside narrow peaks and in dips. Those at the Fermi level are averaged over about 0.1 eV, so beside a steep edge they take in its tail.", "The rest of the states lies in shells that aren't named, such as most elements' outer s, or in no orbital, as between the atoms. Most metals' empty p shells aren't projected on, so their neighbours' counts and shares take in part of that weight.", "These states are calculated without spin–orbit coupling, which would split Hf 5d."], "structure": {"cell": {"a": 8.12, "b": 4.082, "c": 9.063, "beta": 96.53}, "sites": [["Hf", "2e", 0.0607, 0.25, 0.3787], ["Ti", "2e", 0.2448, 0.25, 0.0467], ["Ti", "2e", 0.4395, 0.25, 0.6044], ["Ti", "2e", 0.6622, 0.25, 0.1769], ["Rh", "2e", 0.1687, 0.25, 0.7236], ["Rh", "2e", 0.3885, 0.25, 0.3178], ["Rh", "2e", 0.5275, 0.25, 0.8941], ["Rh", "2e", 0.736, 0.25, 0.4843], ["Rh", "2e", 0.8403, 0.25, 0.7912], ["Rh", "2e", 0.9356, 0.25, 0.0863]], "relaxed_in": "r²SCAN", "starting_structure": "a calculated one from the Alexandria database"}, "values": {"filled_shells": {"Hf 5d": {"electrons_per_atom": 2.8, "centre_eV": -2.97, "lower_mark_eV": -5.0, "upper_mark_eV": -0.7}, "Ti 3d": {"electrons_per_atom": 2.7, "centre_eV": -2.84, "lower_mark_eV": -4.8, "upper_mark_eV": -0.6}, "Rh 4d": {"electrons_per_atom": 8.3, "centre_eV": -3.09, "lower_mark_eV": -4.8, "upper_mark_eV": -1.2}}, "states_at_the_fermi_level_per_eV_per_atom": 0.56, "mean_states_per_eV_per_atom_in_ranges_from_the_fermi_level": {"−1.5 to 0 eV": 0.72, "−0.3 to 0 eV": 0.52, "0 to 0.3 eV": 0.5, "0 to 1.5 eV": 0.97}, "shares_at_the_fermi_level_percent": {"Rh 4d": 48, "Ti 3d": 29, "Hf 5d": 6, "the rest": 16}, "states_at_the_fermi_level_per_eV_per_atom_of_its_element": {"Hf 5d": 0.34, "Ti 3d": 0.55, "Rh 4d": 0.45}}, "ground_state": {"method": "r²SCAN", "program": "our DFT code", "energy_above_hull_meV_per_atom": 29, "magnetic_order": "none"}, "notes_on_the_results": {"notes": ["Within 1.5 eV of the Fermi level the density of states, per eV and atom and averaged over about 0.1 eV, is highest (1.38) at the upper end of that range. Within 1.5 eV of the Fermi level it is lowest (0.48) at +0.35 eV."]}, "run_times": {"this_property": ["Our DFT code, r²SCAN single point with density of states (20 atoms, 180 k-points, 1,024-point k-mesh for the density of states): 3.5 min on 16 vCPUs (Intel Xeon)."]}}